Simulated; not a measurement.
{"formula": "La2Ni2Ag", "space_group": "P4/mbm", "property": "orbital make-up of the electronic states", "method": {"name": "r²SCAN, with Löwdin's projections of the states", "program": "our DFT code", "known_error": "In our tests on 61 crystals, our DFT code and VASP agreed within 0.05 eV on a centre and 1 point on a share nine times in ten, but another choice of orbitals often changes a share by 10 to 60% of itself, and typically moves a centre by 0.1 eV, or by 0.3 for an early metal's d and 0.7 for a metal's p."}, "notes": ["Our DFT code projects the states on free atoms' orbitals, made orthogonal by Löwdin's method, and our own script averages over energy, so counts and shares are approximate.", "A shell's centre is the mean energy of the middle 80% of its filled states, over all its element's atoms, and its marks are the means around their 10% and 90% points. Its count includes its share of the bonds, so a formally empty shell has one too.", "Energies are from the Fermi level, and states are counted down to −12 eV, or −17 for La 5d. A shell may have gaps between its marks, so its centre is a mean and needn't be a level. Weight in a distant band can pull a mark far out, and the centre too.", "Densities of states are of both spins, and are converged to about 5%, except beside narrow peaks and in dips. Those at the Fermi level are averaged over about 0.1 eV, so beside a steep edge they take in its tail.", "The rest of the states lies in shells that aren't named, such as most elements' outer s, or in no orbital, as between the atoms. Most metals' empty p shells aren't projected on, so their neighbours' counts and shares take in part of that weight.", "The d shell of La is wide enough to take in part of the neighbours' states, so its weight in the filled states and at the Fermi level can be too high.", "The f shell of La is empty in the free atom, so its count is mixed in from other states, and its weight in the filled states and at the Fermi level depends much on the projection."], "values": {"filled_shells": {"La 5d": {"electrons_per_atom": 2.4, "centre_eV": -2.1, "lower_mark_eV": -4.2, "upper_mark_eV": -0.3}, "La 4f": {"electrons_per_atom": 0.2, "centre_eV": -1.54, "lower_mark_eV": -3.4, "upper_mark_eV": -0.3}, "Ni 3d": {"electrons_per_atom": 8.9, "centre_eV": -1.68, "lower_mark_eV": -2.5, "upper_mark_eV": -0.9}, "Ag 4d": {"electrons_per_atom": 9.8, "centre_eV": -4.9, "lower_mark_eV": -5.1, "upper_mark_eV": -4.5}}, "states_at_the_fermi_level_per_eV_per_atom": 0.78, "mean_states_per_eV_per_atom_in_ranges_from_the_fermi_level": {"−1.5 to 0 eV": 1.25, "−0.3 to 0 eV": 0.65, "0 to 0.3 eV": 0.68, "0 to 1.5 eV": 0.79}, "shares_at_the_fermi_level_percent": {"La 5d": 52, "Ni 3d": 20, "La 4f": 5, "Ag 4d": 1, "the rest": 22}, "states_at_the_fermi_level_per_eV_per_atom_of_its_element": {"La 5d": 1.02, "La 4f": 0.088, "Ni 3d": 0.4, "Ag 4d": 0.052}}, "structure": {"cell": {"a": 7.537, "c": 3.818}, "sites": [["La", "4g", 0.1796, 0.6796, 0], ["Ni", "4h", 0.3846, 0.8846, 0.5], ["Ag", "2b", 0, 0, 0.5]], "relaxed_in": "r²SCAN", "starting_structure": "a calculated one from the Open Quantum Materials Database"}, "ground_state": {"method": "r²SCAN", "program": "our DFT code", "energy_above_hull_meV_per_atom": 29, "magnetic_order": "none"}, "notes_on_the_results": {"notes": ["Within 1.5 eV of the Fermi level the density of states, per eV and atom and averaged over about 0.1 eV, is highest (2.75) at −1.30 eV. It stays above half of that from −2.48 to −0.98 eV, which reaches beyond those 1.5 eV. Within 1.5 eV of the Fermi level it is lowest (0.53) at −0.25 eV.", "The remaining notes are on the crystal's structure and ground state.", "The crystal lies 29 meV per atom above another structure of this formula, one from Alexandria in space group Cmmm."]}, "run_times": {"this_property": ["Our DFT code, r²SCAN single point with density of states (10 atoms, 225 k-points, 1,377-point k-mesh for the density of states): 24 s on 16 vCPUs (AMD EPYC)."]}}